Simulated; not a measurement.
{"formula": "Ca3Sc2(SeO3)6", "space_group": "R-3c", "property": "electric field gradients and quadrupole couplings", "method": {"name": "r²SCAN", "program": "dft", "known_error": "In our tests on 74 crystals, 83 quadrupole couplings of various elements lay typically 10% from the measured ones, and within 25% four times in five, though small ones can be far off."}, "notes": ["The gradients are for atoms at rest. Vzz is the tensor's principal value of largest size. A coupling is the size of eQVzz/h, for the isotope's tabulated quadrupole moment Q (Stone, IAEA, INDC(NDS)-0833, 2021). A site's number counts its element's sites in the structure's order.", "The remaining notes are on the crystal's structure and ground state.", "The gap in r²SCAN is typically 20 to 30% too narrow, by our tests."], "structure": {"cell": {"a": 8.612, "c": 40.181}, "sites": [["Ca", "18e", 0.4117, 0, 0.25], ["Sc", "6a", 0, 0, 0.25], ["Sc", "6b", 0, 0, 0], ["Se", "36f", 0.0146, 0.3013, 0.8022], ["O", "36f", 0.0643, 0.232, 0.3925], ["O", "36f", 0.0688, 0.2184, 0.0316], ["O", "36f", 0.1018, 0.2264, 0.2184]], "relaxed_in": "r²SCAN", "starting_structure": "a guess, made by putting other elements into another crystal's structure, and relaxing or resizing it with learned potentials"}, "values": {"sites": {"Ca": {"Vzz_1e21_V_per_m2": 1.62, "asymmetry": 0.0, "isotope": "43Ca", "quadrupole_coupling_size_MHz": 1.6, "highest_NQR_line_MHz": 0.343}, "Sc1": {"Vzz_1e21_V_per_m2": -2.04, "asymmetry": 0.0, "Vzz_axis": "along c", "isotope": "45Sc", "quadrupole_coupling_size_MHz": 10.8, "highest_NQR_line_MHz": 2.32}, "Sc2": {"Vzz_1e21_V_per_m2": -1.05, "asymmetry": 0.0, "Vzz_axis": "along c", "isotope": "45Sc", "quadrupole_coupling_size_MHz": 5.59, "highest_NQR_line_MHz": 1.2}, "Se": {"Vzz_1e21_V_per_m2": -36.3, "asymmetry": 0.16}, "O1": {"Vzz_1e21_V_per_m2": 14.4, "asymmetry": 0.12, "isotope": "17O", "quadrupole_coupling_size_MHz": 8.91, "highest_NQR_line_MHz": 2.67}, "O2": {"Vzz_1e21_V_per_m2": 13.1, "asymmetry": 0.06, "isotope": "17O", "quadrupole_coupling_size_MHz": 8.09, "highest_NQR_line_MHz": 2.43}, "O3": {"Vzz_1e21_V_per_m2": 13.4, "asymmetry": 0.25, "isotope": "17O", "quadrupole_coupling_size_MHz": 8.3, "highest_NQR_line_MHz": 2.46}}}, "ground_state": {"method": "r²SCAN", "program": "dft", "energy_above_hull_meV_per_atom": 0, "magnetic_order": "none"}, "run_times": {"this_property": ["r²SCAN single point with electric field gradients (58 atoms, 49 k-points): 11 s on 16 vCPUs (AMD EPYC)."]}}